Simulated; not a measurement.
{"material": "ZrSi₂ on GaP(110)", "family": "semiconductors under one contact", "design": {"semiconductor": "GaP", "face": "(110)", "contact": "ZrSi2"}, "name": "ZrSi₂ on GaP(110)", "semiconductor": "GaP", "semiconductor_face": "(110)", "contact": "ZrSi2", "contact_structure": "C49", "contact_space_group": "Cmcm", "spin": "none, so any magnetic order is left out", "terminating_element": null, "segregated_element": null, "method": "Periodic cells of alternating semiconductor and contact, each with two interfaces and its own orientation of the contact, which takes the strain. The learned potential PET-MAD chose each cell's endings and arrangement. Our DFT code then relaxed all but the semiconductor's middle in r²SCAN (PAW, 480 eV). A barrier joins r²SCAN's Fermi level to the bulk's HSE06 band edges through the electrostatic potential in that middle, with spin–orbit coupling in the valence edge. It and the interface energy are means of the cell's two interfaces. The interface energy is against the bulk semiconductor and the strained contact, whose strain energy is the learned potential's, at the chemical potentials given, which are in the middle of any range that is left free, and against the pure element for any added atoms. That with no reservoir has each cell at the potentials that favour it least, of those that the two crystals allow. A relaxation has settled once its forces are under 0.12 eV/Å and the next step promises under 0.03 eV, or once they are under 0.35 eV/Å and two steps have gained under 0.03 eV.", "check_against_measurements": {"summary": "The calculated electron barriers were compared with 84 published values, for cleanly laid metals and a few silicides on 16 semiconductors, and their difference between two semiconductors under one contact was 0.42 eV off (root mean square), or 0.38 eV without two partly finished cases. Diamond, SiC, GaN and ZnO were then set aside, as their barriers had been 0.6 to 1.2 eV off in separate checks of changing the contact, and on the other eleven it was 0.30 eV off, against 0.58 eV for predicting none, with barriers that were 0.16 eV too low on average, and nearly 0.4 eV on ZnS, ZnTe and CdTe. The difference between two contacts on one III–V crystal was worse than predicting none, and so was that between two nitrides or other such compounds on Si or Ge. On Ge, counting a later comparison, six of the seven contacts that were calculated under 0.35 eV measure 0.49 to 0.60. The ordered alloys, InAs, GaSb, AlSb, AlP, BP, BAs, BeTe, CdSe, the polar faces of CdS, compound contacts on any of these but Si and Ge, hole barriers, interface energies and the effect of changing the face are unchecked.", "properties": {"electron barrier": {"bar": "missed, with an error in a change of 0.42 eV, against a bar of 0.40 and 1.50 for predicting no change, once two partly finished cases are counted", "least_change_taken_as_resolved": "0.45 eV"}}, "failed": {"a barrier's change between two contacts on one III–V crystal": "an error in a change of 0.22 eV, against a bar of 0.40 and 0.17 for predicting no change", "a barrier's change between two nitrides or other such compounds on Si or Ge": "an error in a change of 0.36 eV, against a bar of 0.40 and 0.26 for predicting no change"}}, "notes": ["every interface is clean and at 0 K; the search lets the outer 3 to 4 Å of each crystal mix, which for a reactive metal can take up most or all of the contact, as that may be only 11 Å thick", "the search is short and can miss the lowest arrangement, and the barriers have no image lowering or band bending", "the k-mesh is shifted to leave out the zone's centre, so states at a band's very edge aren't sampled; a negative barrier means that the Fermi level lies in the band, and its size is rough", "VASP supplied the band edges' small steps from the k-mesh to the true extrema, and the spin–orbit shift"], "caution": "Some of these results are doubtful; see the notes after them.", "electron_barrier_eV": 1.17, "hole_barrier_eV": 1.06, "hse06_band_gap_eV": 2.23, "interface_energy_J_per_m2": 0.56, "interface_energy_with_no_reservoir_J_per_m2": 1.44, "values_are": "means over the cells", "cells_without_a_result": 0, "barrier_standard_error_eV": 0.11, "barrier_standard_error_is": "from the difference between a cell's two interfaces", "chemical_potentials_against_the_elements_eV": {"Ga": -0.53, "P": -0.53, "Zr": -0.99, "Si": -0.5}, "cells": [{"contact_face": "(010)", "contact_strains_percent": [4.5, -0.9], "area_angstrom2": 84.0, "formula": "Ga53P57Si48Zr30", "electron_barrier_eV": 1.23, "hole_barrier_eV": 1.0, "interface_energy_J_per_m2": 0.45, "rough_electron_barriers_at_the_semiconductors_upper_and_lower_faces_from_the_field_in_its_middle_eV": [1.17, 1.3], "k_mesh": [4, 4, 1], "largest_force_eV_per_angstrom": 0.065, "relaxation_settled": true, "thickest_mixed_layer_angstrom": 0.0, "contact_atoms": 78, "contact_atoms_over_3.6_angstrom_from_the_semiconductors": 50, "structure_from_the_learned_potential": {"lattice_angstrom": [[7.707, 0.0, 0.0], [0.0, 10.9, 0.0], [-0.017, -2.681, 42.763]], "species": ["Zr", "Zr", "Zr", "Zr", "Zr", "Zr", "Si", "Si", "Si", "Si", "Si", "Si", "Si", "Si", "Si", "Si", "Si", "Si", "Zr", "Zr", "Zr", "Zr", "Zr", "Zr", "P", "P", "P", "P", "P", "P", "Ga", "Ga", "Ga", "Ga", "Ga", "Ga", "P", "P", "P", "P", "Ga", "Ga", "P", "P", "P", "P", "Ga", "Ga", "Ga", "Ga", "Ga", "Ga", "Ga", "Ga", "P", "P", "P", "P", "Ga", "P", "Ga", "P", "Ga", "P", "Ga", "P", "Ga", "P", "Ga", "P", "Ga", "P", "Ga", "P", "Ga", "P", "Ga", "P", "Ga", "P", "Ga", "P", "Ga", "P", "Ga", "P", "Ga", "P", "Ga", "P", "Ga", "P", "Ga", "P", "Ga", "P", "Ga", "P", "Ga", "P", "Ga", "P", "Ga", "P", "Ga", "P", "Ga", "P", "Ga", "P", "Ga", "P", "Ga", "P", "P", "P", "P", "P", "Ga", "Ga", "Ga", "Ga", "Ga", "Ga", "P", "P", "Ga", "Ga", "P", "P", "P", "Ga", "P", "P", "Zr", "Zr", "Zr", "Zr", "Zr", "Zr", "Si", "Si", "Si", "Si", "Si", "Si", "Si", "Si", "Si", "Si", "Si", "Si", "Zr", "Zr", "Zr", "Zr", "Zr", "Zr", "Si", "Si", "Si", "Si", "Si", "Si", "Si", "Si", "Si", "Si", "Si", "Si", "Zr", "Zr", "Zr", "Zr", "Zr", "Zr", "Si", "Si", "Si", "Si", "Si", "Si", "Si", "Si", "Si", "Si", "Si", "Si"], "cartesian_positions_angstrom": [[5.797, 9.596, -19.046], [1.944, 9.596, -19.046], [1.943, 5.904, -18.973], [5.797, 5.904, -18.973], [5.796, 2.373, -18.977], [1.943, 2.373, -18.976], [0.016, 0.598, -18.291], [3.87, 0.598, -18.292], [0.017, 7.685, -18.265], [3.871, 7.685, -18.265], [7.723, 4.137, -18.074], [3.869, 4.137, -18.074], [7.723, 9.61, -17.007], [3.869, 9.61, -17.007], [7.724, 2.303, -16.563], [3.87, 2.303, -16.563], [7.725, 5.943, -16.54], [3.872, 5.943, -16.54], [5.797, 7.826, -15.985], [1.943, 7.826, -15.985], [5.795, 0.444, -15.988], [1.942, 0.444, -15.988], [5.799, 4.106, -15.706], [1.945, 4.106, -15.706], [7.727, 9.434, -14.822], [3.874, 9.434, -14.822], [5.795, 6.612, -13.626], [1.941, 6.612, -13.626], [5.797, 1.783, -13.635], [1.944, 1.783, -13.635], [7.723, 5.172, -13.6], [3.869, 5.173, -13.6], [3.87, 0.394, -13.292], [7.724, 0.394, -13.292], [5.793, 8.126, -11.704], [1.94, 8.126, -11.704], [3.866, 9.567, -11.619], [7.72, 9.567, -11.619], [7.72, 4.108, -11.478], [3.866, 4.108, -11.478], [1.939, 2.802, -11.437], [5.793, 2.802, -11.437], [5.79, 6.872, -9.673], [1.937, 6.872, -9.672], [1.936, 1.31, -9.627], [5.79, 1.31, -9.627], [7.717, 10.848, -9.608], [3.863, 10.848, -9.608], [7.718, 5.508, -9.609], [3.864, 5.508, -9.609], [1.933, 2.73, -7.717], [5.787, 2.73, -7.717], [5.787, 8.18, -7.706], [1.933, 8.18, -7.706], [3.86, 4.098, -7.714], [7.714, 4.098, -7.714], [7.714, 9.528, -7.678], [3.86, 9.528, -7.679], [0.004, 0.011, -5.769], [5.784, 6.807, -5.786], [0.004, 5.446, -5.777], [5.784, 1.371, -5.786], [3.858, 0.011, -5.769], [1.93, 6.807, -5.786], [3.857, 5.446, -5.777], [1.93, 1.371, -5.786], [1.927, 2.725, -3.854], [0.0, 9.538, -3.854], [1.927, 8.175, -3.854], [0.0, 4.088, -3.854], [5.781, 2.725, -3.854], [3.854, 9.538, -3.854], [5.781, 8.175, -3.854], [3.854, 4.088, -3.854], [3.854, 5.45, -1.927], [1.927, 1.362, -1.927], [3.854, 0.0, -1.927], [1.927, 6.812, -1.927], [0.0, 5.45, -1.927], [5.781, 1.362, -1.927], [0.0, 0.0, -1.927], [5.781, 6.812, -1.927], [5.781, 8.175, 0.0], [3.854, 4.088, 0.0], [5.781, 2.725, 0.0], [3.854, 9.538, 0.0], [1.927, 8.175, 0.0], [0.0, 4.088, 0.0], [1.927, 2.725, 0.0], [0.0, 9.538, 0.0], [0.0, 0.0, 1.927], [5.781, 6.812, 1.927], [0.0, 5.45, 1.927], [5.781, 1.362, 1.927], [3.854, 0.0, 1.927], [1.927, 6.812, 1.927], [3.854, 5.45, 1.927], [1.927, 1.362, 1.927], [1.927, 2.725, 3.854], [0.0, 9.538, 3.854], [1.927, 8.175, 3.854], [0.0, 4.088, 3.854], [5.781, 2.725, 3.854], [3.854, 9.538, 3.854], [5.781, 8.175, 3.854], [3.854, 4.088, 3.854], [3.85, 5.48, 5.739], [1.917, 1.376, 5.797], [3.851, -0.009, 5.772], [1.926, 6.808, 5.801], [-0.004, 5.474, 5.768], [5.784, 1.376, 5.797], [-0.003, -0.022, 5.773], [5.774, 6.808, 5.801], [-0.006, 9.372, 7.647], [3.848, 9.429, 7.668], [3.847, 4.178, 7.67], [7.701, 4.235, 7.757], [1.9, 2.856, 7.663], [5.795, 2.856, 7.663], [5.759, 8.071, 7.807], [1.937, 8.071, 7.808], [-0.004, 10.981, 9.284], [3.849, 11.081, 9.299], [1.877, 1.434, 9.461], [5.824, 1.434, 9.461], [3.846, 5.358, 9.688], [7.698, 5.424, 9.839], [5.742, 6.884, 10.014], [1.946, 6.882, 10.012], [3.848, 3.47, 11.391], [-0.006, 3.304, 11.526], [3.847, 10.356, 11.519], [-0.007, 10.402, 11.55], [5.687, 5.098, 12.16], [2.009, 5.096, 12.161], [5.688, 1.428, 12.166], [2.004, 1.427, 12.166], [5.783, 8.78, 12.213], [1.913, 8.779, 12.212], [-0.009, 5.086, 14.182], [1.929, 6.9, 14.253], [5.77, 6.901, 14.252], [3.846, 5.121, 14.27], [-0.009, 1.463, 14.264], [3.846, 8.707, 14.294], [-0.007, 8.707, 14.29], [1.91, 3.285, 14.284], [5.786, 3.286, 14.285], [3.845, 1.474, 14.321], [5.77, 10.536, 14.351], [1.929, 10.536, 14.351], [3.849, 3.284, 16.436], [-0.005, 3.281, 16.4], [3.85, 6.911, 16.437], [-0.004, 6.896, 16.41], [3.849, 10.542, 16.447], [-0.004, 10.548, 16.432], [1.92, 5.094, 17.166], [5.779, 5.094, 17.167], [1.915, 8.722, 17.173], [5.784, 8.722, 17.173], [1.92, 1.467, 17.175], [5.779, 1.467, 17.175], [1.922, 3.278, 18.738], [5.781, 3.278, 18.739], [1.921, 6.907, 18.742], [5.782, 6.907, 18.742], [1.922, 10.546, 18.74], [5.78, 10.546, 18.74], [-0.002, 5.085, 19.498], [3.851, 5.086, 19.497], [-0.003, 8.732, 19.496], [3.851, 8.732, 19.495], [-0.003, 1.462, 19.497], [3.851, 1.462, 19.497], [1.923, 5.068, 21.62], [5.777, 5.068, 21.62], [1.922, 8.751, 21.613], [5.776, 8.751, 21.613], [1.923, 1.46, 21.617], [5.776, 1.46, 21.617], [-0.001, 3.266, 21.65], [3.853, 3.266, 21.648], [-0.0, 6.908, 21.615], [3.854, 6.909, 21.613], [-0.001, 10.554, 21.643], [3.853, 10.554, 21.64]]}, "structure_relaxed_in_r2scan": {"lattice_angstrom": [[7.707, 0.0, 0.0], [0.0, 10.9, 0.0], [-0.015, -2.625, 42.866]], "species": ["Zr", "Zr", "Zr", "Zr", "Zr", "Zr", "Si", "Si", "Si", "Si", "Si", "Si", "Si", "Si", "Si", "Si", "Si", "Si", "Zr", "Zr", "Zr", "Zr", "Zr", "Zr", "P", "P", "P", "P", "P", "P", "Ga", "Ga", "Ga", "Ga", "Ga", "Ga", "P", "P", "P", "P", "Ga", "Ga", "P", "P", "P", "P", "Ga", "Ga", "Ga", "Ga", "Ga", "Ga", "Ga", "Ga", "P", "P", "P", "P", "Ga", "P", "Ga", "P", "Ga", "P", "Ga", "P", "Ga", "P", "Ga", "P", "Ga", "P", "Ga", "P", "Ga", "P", "Ga", "P", "Ga", "P", "Ga", "P", "Ga", "P", "Ga", "P", "Ga", "P", "Ga", "P", "Ga", "P", "Ga", "P", "Ga", "P", "Ga", "P", "Ga", "P", "Ga", "P", "Ga", "P", "Ga", "P", "Ga", "P", "Ga", "P", "Ga", "P", "Ga", "P", "P", "P", "P", "P", "Ga", "Ga", "Ga", "Ga", "Ga", "Ga", "P", "P", "Ga", "Ga", "P", "P", "P", "Ga", "P", "P", "Zr", "Zr", "Zr", "Zr", "Zr", "Zr", "Si", "Si", "Si", "Si", "Si", "Si", "Si", "Si", "Si", "Si", "Si", "Si", "Zr", "Zr", "Zr", "Zr", "Zr", "Zr", "Si", "Si", "Si", "Si", "Si", "Si", "Si", "Si", "Si", "Si", "Si", "Si", "Zr", "Zr", "Zr", "Zr", "Zr", "Zr", "Si", "Si", "Si", "Si", "Si", "Si", "Si", "Si", "Si", "Si", "Si", "Si"], "cartesian_positions_angstrom": [[5.792, 9.543, -19.144], [1.939, 9.543, -19.144], [1.937, 5.877, -19.038], [5.794, 5.877, -19.038], [5.792, 2.328, -19.032], [1.939, 2.328, -19.032], [0.012, 0.551, -18.345], [3.865, 0.551, -18.346], [0.012, 7.621, -18.276], [3.866, 7.62, -18.276], [7.719, 4.108, -18.072], [3.865, 4.109, -18.072], [7.719, 9.56, -17.067], [3.866, 9.56, -17.068], [7.719, 2.251, -16.554], [3.865, 2.252, -16.555], [7.719, 5.87, -16.485], [3.865, 5.869, -16.482], [5.792, 7.799, -16.023], [1.938, 7.799, -16.023], [5.792, 0.38, -16.11], [1.939, 0.38, -16.11], [5.792, 4.025, -15.74], [1.938, 4.025, -15.74], [7.718, 9.42, -14.853], [3.865, 9.422, -14.854], [5.79, 6.675, -13.61], [1.936, 6.675, -13.61], [5.79, 1.796, -13.672], [1.936, 1.796, -13.672], [7.717, 5.231, -13.587], [3.863, 5.232, -13.586], [3.863, 0.401, -13.327], [7.717, 0.401, -13.327], [5.789, 8.184, -11.712], [1.934, 8.184, -11.712], [3.861, 9.626, -11.602], [7.715, 9.626, -11.602], [7.715, 4.101, -11.496], [3.862, 4.101, -11.496], [1.935, 2.783, -11.46], [5.788, 2.783, -11.46], [5.787, 6.887, -9.691], [1.933, 6.887, -9.691], [1.933, 1.332, -9.614], [5.787, 1.332, -9.614], [7.714, 10.873, -9.595], [3.86, 10.873, -9.595], [7.714, 5.518, -9.634], [3.86, 5.518, -9.634], [1.931, 2.75, -7.716], [5.785, 2.75, -7.716], [5.785, 8.179, -7.714], [1.931, 8.179, -7.714], [3.858, 4.12, -7.717], [7.712, 4.12, -7.717], [7.712, 9.531, -7.674], [3.858, 9.531, -7.675], [0.003, 0.014, -5.771], [5.783, 6.813, -5.784], [0.003, 5.454, -5.776], [5.783, 1.378, -5.787], [3.856, 0.014, -5.771], [1.929, 6.813, -5.784], [3.856, 5.454, -5.776], [1.93, 1.378, -5.787], [1.927, 2.725, -3.854], [0.0, 9.538, -3.854], [1.927, 8.175, -3.854], [0.0, 4.088, -3.854], [5.781, 2.725, -3.854], [3.854, 9.538, -3.854], [5.781, 8.175, -3.854], [3.854, 4.088, -3.854], [3.854, 5.45, -1.927], [1.927, 1.362, -1.927], [3.854, 0.0, -1.927], [1.927, 6.812, -1.927], [0.0, 5.45, -1.927], [5.781, 1.362, -1.927], [0.0, 0.0, -1.927], [5.781, 6.812, -1.927], [5.781, 8.175, 0.0], [3.854, 4.088, 0.0], [5.781, 2.725, 0.0], [3.854, 9.538, 0.0], [1.927, 8.175, 0.0], [0.0, 4.088, 0.0], [1.927, 2.725, 0.0], [0.0, 9.538, 0.0], [0.0, 0.0, 1.927], [5.781, 6.812, 1.927], [0.0, 5.45, 1.927], [5.781, 1.362, 1.927], [3.854, 0.0, 1.927], [1.927, 6.812, 1.927], [3.854, 5.45, 1.927], [1.927, 1.362, 1.927], [1.927, 2.725, 3.854], [0.0, 9.538, 3.854], [1.927, 8.175, 3.854], [0.0, 4.088, 3.854], [5.781, 2.725, 3.854], [3.854, 9.538, 3.854], [5.781, 8.175, 3.854], [3.854, 4.088, 3.854], [3.853, 5.479, 5.746], [1.92, 1.377, 5.798], [3.853, -0.003, 5.769], [1.926, 6.805, 5.795], [-0.001, 5.471, 5.766], [5.786, 1.377, 5.798], [-0.001, -0.019, 5.778], [5.78, 6.805, 5.795], [-0.002, 9.385, 7.653], [3.852, 9.414, 7.638], [3.852, 4.173, 7.675], [7.706, 4.226, 7.744], [1.905, 2.842, 7.675], [5.799, 2.842, 7.675], [5.769, 8.071, 7.8], [1.936, 8.071, 7.8], [-0.002, 11.007, 9.279], [3.852, 11.043, 9.268], [1.904, 1.423, 9.473], [5.8, 1.422, 9.473], [3.851, 5.346, 9.704], [7.705, 5.401, 9.831], [5.755, 6.877, 10.016], [1.948, 6.877, 10.016], [3.851, 3.456, 11.388], [-0.003, 3.342, 11.491], [3.851, 10.391, 11.525], [-0.003, 10.444, 11.572], [5.687, 5.08, 12.176], [2.015, 5.079, 12.176], [5.719, 1.468, 12.19], [1.982, 1.468, 12.19], [5.787, 8.807, 12.168], [1.914, 8.807, 12.168], [-0.003, 5.101, 14.215], [1.92, 6.905, 14.247], [5.782, 6.905, 14.247], [3.851, 5.168, 14.283], [-0.003, 1.491, 14.288], [3.85, 8.716, 14.281], [-0.003, 8.707, 14.291], [1.921, 3.306, 14.306], [5.78, 3.306, 14.306], [3.85, 1.489, 14.326], [5.766, 10.561, 14.344], [1.935, 10.561, 14.344], [3.85, 3.3, 16.467], [-0.003, 3.295, 16.442], [3.85, 6.926, 16.444], [-0.003, 6.925, 16.434], [3.85, 10.553, 16.47], [-0.003, 10.558, 16.451], [1.919, 5.11, 17.178], [5.782, 5.11, 17.178], [1.92, 8.738, 17.185], [5.781, 8.738, 17.185], [1.923, 1.478, 17.186], [5.778, 1.478, 17.186], [1.924, 3.292, 18.751], [5.777, 3.292, 18.751], [1.921, 6.922, 18.752], [5.78, 6.922, 18.752], [1.922, 10.558, 18.753], [5.779, 10.558, 18.753], [-0.003, 5.097, 19.515], [3.85, 5.1, 19.517], [-0.003, 8.748, 19.524], [3.85, 8.749, 19.52], [-0.003, 1.478, 19.528], [3.85, 1.477, 19.53], [1.923, 5.083, 21.65], [5.778, 5.083, 21.65], [1.925, 8.755, 21.656], [5.776, 8.755, 21.656], [1.922, 1.475, 21.678], [5.778, 1.475, 21.678], [-0.003, 3.276, 21.692], [3.851, 3.278, 21.691], [-0.003, 6.92, 21.65], [3.851, 6.918, 21.648], [-0.003, 10.568, 21.688], [3.85, 10.57, 21.688]]}}, {"contact_face": "(010)", "contact_strains_percent": [5.1, -1.5], "area_angstrom2": 84.0, "formula": "Ga53P55Si48Zr32", "electron_barrier_eV": 1.06, "hole_barrier_eV": 1.17, "interface_energy_J_per_m2": 0.44, "rough_electron_barriers_at_the_semiconductors_upper_and_lower_faces_from_the_field_in_its_middle_eV": [1.21, 0.92], "k_mesh": [4, 4, 1], "largest_force_eV_per_angstrom": 0.11, "relaxation_settled": true, "thickest_mixed_layer_angstrom": 0.3, "contact_atoms": 80, "contact_atoms_over_3.6_angstrom_from_the_semiconductors": 52, "structure_from_the_learned_potential": {"lattice_angstrom": [[7.707, 0.0, 0.0], [0.0, 10.9, 0.0], [-3.818, -3.366, 42.687]], "species": ["Zr", "Zr", "Zr", "Zr", "Zr", "Zr", "Si", "Si", "Si", "Si", "Si", "Si", "Si", "Si", "Si", "Si", "Si", "Si", "Zr", "Zr", "Zr", "Zr", "Zr", "Zr", "Ga", "Ga", "Zr", "Zr", "P", "P", "Ga", "Ga", "P", "P", "P", "P", "Ga", "P", "P", "Ga", "Ga", "Ga", "P", "P", "Ga", "Ga", "P", "P", "Ga", "Ga", "Ga", "Ga", "Ga", "Ga", "P", "P", "P", "P", "Ga", "P", "Ga", "P", "Ga", "P", "Ga", "P", "Ga", "P", "Ga", "P", "Ga", "P", "Ga", "P", "Ga", "P", "Ga", "P", "Ga", "P", "Ga", "P", "Ga", "P", "Ga", "P", "Ga", "P", "Ga", "P", "Ga", "P", "Ga", "P", "Ga", "P", "Ga", "P", "Ga", "P", "Ga", "P", "Ga", "P", "Ga", "P", "Ga", "P", "Ga", "P", "Ga", "P", "Ga", "P", "P", "P", "P", "P", "Ga", "Ga", "Ga", "Ga", "Ga", "Ga", "P", "P", "Ga", "Ga", "P", "P", "P", "Ga", "P", "P", "Zr", "Zr", "Zr", "Zr", "Zr", "Zr", "Si", "Si", "Si", "Si", "Si", "Si", "Si", "Si", "Si", "Si", "Si", "Si", "Zr", "Zr", "Zr", "Zr", "Zr", "Zr", "Si", "Si", "Si", "Si", "Si", "Si", "Si", "Si", "Si", "Si", "Si", "Si", "Zr", "Zr", "Zr", "Zr", "Zr", "Zr", "Si", "Si", "Si", "Si", "Si", "Si", "Si", "Si", "Si", "Si", "Si", "Si"], "cartesian_positions_angstrom": [[3.818, 8.44, -18.907], [7.674, 8.44, -18.907], [3.823, 1.219, -18.891], [7.677, 1.218, -18.89], [3.825, 4.837, -18.86], [7.679, 4.837, -18.86], [5.746, 10.268, -18.172], [1.889, 10.269, -18.167], [5.757, 3.032, -18.017], [1.902, 3.032, -18.016], [5.751, 6.646, -18.007], [1.897, 6.647, -18.005], [3.816, 10.265, -16.688], [7.666, 10.261, -16.675], [3.832, 6.658, -16.553], [7.686, 6.662, -16.551], [3.838, 3.005, -16.522], [7.691, 3.003, -16.521], [5.764, 1.143, -15.89], [1.915, 1.146, -15.889], [5.749, 8.483, -15.847], [1.907, 8.488, -15.834], [5.768, 4.855, -15.731], [1.913, 4.856, -15.73], [4.156, 10.123, -14.004], [0.381, 10.145, -13.972], [7.702, 2.791, -13.83], [3.855, 2.793, -13.83], [5.782, 7.012, -13.613], [1.927, 7.008, -13.607], [3.856, 5.635, -13.6], [7.707, 5.634, -13.599], [5.782, 1.164, -13.224], [1.933, 1.181, -13.216], [3.864, 9.532, -11.652], [0.016, 9.528, -11.647], [5.791, 8.184, -11.534], [7.701, 4.192, -11.558], [3.852, 4.191, -11.558], [1.942, 8.177, -11.526], [5.777, 2.761, -11.428], [1.922, 2.774, -11.42], [5.793, 6.815, -9.622], [1.94, 6.809, -9.617], [3.865, 10.885, -9.713], [0.012, 10.886, -9.71], [5.79, 1.346, -9.595], [1.937, 1.348, -9.594], [3.868, 5.482, -9.554], [7.717, 5.482, -9.554], [1.934, 8.191, -7.692], [5.787, 8.192, -7.693], [5.788, 2.708, -7.663], [1.934, 2.709, -7.662], [7.714, 9.547, -7.747], [3.859, 9.548, -7.748], [3.862, 4.065, -7.687], [7.714, 4.066, -7.688], [0.004, -0.01, -5.786], [5.784, 6.817, -5.784], [0.003, 5.46, -5.765], [5.784, 1.344, -5.764], [3.858, -0.01, -5.786], [1.93, 6.816, -5.783], [3.858, 5.46, -5.765], [1.931, 1.345, -5.763], [1.927, 2.725, -3.854], [0.0, 9.538, -3.854], [1.927, 8.175, -3.854], [0.0, 4.088, -3.854], [5.781, 2.725, -3.854], [3.854, 9.538, -3.854], [5.781, 8.175, -3.854], [3.854, 4.088, -3.854], [3.854, 5.45, -1.927], [1.927, 1.362, -1.927], [3.854, 0.0, -1.927], [1.927, 6.812, -1.927], [0.0, 5.45, -1.927], [5.781, 1.362, -1.927], [0.0, 0.0, -1.927], [5.781, 6.812, -1.927], [5.781, 8.175, 0.0], [3.854, 4.088, 0.0], [5.781, 2.725, 0.0], [3.854, 9.538, 0.0], [1.927, 8.175, 0.0], [0.0, 4.088, 0.0], [1.927, 2.725, 0.0], [0.0, 9.538, 0.0], [0.0, 0.0, 1.927], [5.781, 6.812, 1.927], [0.0, 5.45, 1.927], [5.781, 1.362, 1.927], [3.854, 0.0, 1.927], [1.927, 6.812, 1.927], [3.854, 5.45, 1.927], [1.927, 1.362, 1.927], [1.927, 2.725, 3.854], [0.0, 9.538, 3.854], [1.927, 8.175, 3.854], [0.0, 4.088, 3.854], [5.781, 2.725, 3.854], [3.854, 9.538, 3.854], [5.781, 8.175, 3.854], [3.854, 4.088, 3.854], [3.85, 5.481, 5.738], [1.917, 1.378, 5.792], [3.851, -0.005, 5.775], [1.925, 6.808, 5.798], [-0.004, 5.474, 5.769], [5.785, 1.378, 5.793], [-0.002, -0.019, 5.775], [5.775, 6.808, 5.798], [-0.006, 9.374, 7.646], [3.848, 9.43, 7.669], [3.848, 4.181, 7.668], [7.702, 4.233, 7.757], [5.793, 2.856, 7.659], [1.903, 2.855, 7.659], [5.76, 8.071, 7.806], [1.937, 8.071, 7.806], [-0.004, 10.985, 9.285], [3.85, 11.085, 9.302], [5.825, 1.439, 9.46], [1.877, 1.439, 9.46], [3.846, 5.36, 9.688], [7.698, 5.428, 9.839], [5.741, 6.885, 10.014], [1.947, 6.883, 10.013], [3.848, 3.474, 11.39], [-0.006, 3.307, 11.524], [3.847, 10.36, 11.523], [-0.006, 10.404, 11.551], [5.688, 5.101, 12.159], [2.008, 5.099, 12.159], [5.69, 1.43, 12.166], [2.004, 1.43, 12.166], [1.914, 8.781, 12.211], [5.782, 8.781, 12.211], [7.698, 5.091, 14.183], [5.77, 6.905, 14.25], [1.93, 6.904, 14.251], [3.846, 5.126, 14.271], [7.699, 1.467, 14.264], [3.846, 8.71, 14.293], [-0.007, 8.711, 14.29], [1.912, 3.288, 14.285], [5.785, 3.289, 14.286], [3.845, 1.478, 14.32], [5.771, 10.539, 14.354], [1.929, 10.538, 14.354], [3.85, 6.914, 16.437], [3.85, 3.286, 16.438], [3.85, 10.546, 16.449], [-0.004, 6.899, 16.409], [-0.004, 3.283, 16.402], [-0.004, 10.551, 16.436], [1.923, 5.097, 17.217], [1.923, 1.473, 17.23], [1.919, 8.721, 17.223], [5.777, 5.097, 17.218], [5.778, 1.473, 17.23], [5.782, 8.722, 17.223], [3.853, 5.098, 18.731], [3.854, 1.468, 18.738], [3.854, 8.73, 18.735], [-0.0, 5.097, 18.723], [0.0, 1.47, 18.732], [-0.0, 8.726, 18.728], [1.926, 3.281, 19.533], [1.926, 10.55, 19.534], [1.926, 6.913, 19.536], [5.784, 3.281, 19.532], [5.784, 10.55, 19.534], [5.783, 6.913, 19.535], [3.854, 3.269, 21.645], [3.854, 10.562, 21.651], [3.852, 6.916, 21.645], [0.0, 3.269, 21.646], [0.001, 10.563, 21.651], [-0.002, 6.916, 21.645], [1.928, 5.093, 21.675], [1.931, 1.465, 21.69], [1.93, 8.735, 21.683], [5.782, 5.094, 21.674], [5.785, 1.465, 21.69], [5.784, 8.735, 21.683]]}, "structure_relaxed_in_r2scan": {"lattice_angstrom": [[7.707, 0.0, 0.0], [0.0, 10.9, 0.0], [-3.857, -3.332, 42.717]], "species": ["Zr", "Zr", "Zr", "Zr", "Zr", "Zr", "Si", "Si", "Si", "Si", "Si", "Si", "Si", "Si", "Si", "Si", "Si", "Si", "Zr", "Zr", "Zr", "Zr", "Zr", "Zr", "Ga", "Ga", "Zr", "Zr", "P", "P", "Ga", "Ga", "P", "P", "P", "P", "Ga", "P", "P", "Ga", "Ga", "Ga", "P", "P", "Ga", "Ga", "P", "P", "Ga", "Ga", "Ga", "Ga", "Ga", "Ga", "P", "P", "P", "P", "Ga", "P", "Ga", "P", "Ga", "P", "Ga", "P", "Ga", "P", "Ga", "P", "Ga", "P", "Ga", "P", "Ga", "P", "Ga", "P", "Ga", "P", "Ga", "P", "Ga", "P", "Ga", "P", "Ga", "P", "Ga", "P", "Ga", "P", "Ga", "P", "Ga", "P", "Ga", "P", "Ga", "P", "Ga", "P", "Ga", "P", "Ga", "P", "Ga", "P", "Ga", "P", "Ga", "P", "Ga", "P", "P", "P", "P", "P", "Ga", "Ga", "Ga", "Ga", "Ga", "Ga", "P", "P", "Ga", "Ga", "P", "P", "P", "Ga", "P", "P", "Zr", "Zr", "Zr", "Zr", "Zr", "Zr", "Si", "Si", "Si", "Si", "Si", "Si", "Si", "Si", "Si", "Si", "Si", "Si", "Zr", "Zr", "Zr", "Zr", "Zr", "Zr", "Si", "Si", "Si", "Si", "Si", "Si", "Si", "Si", "Si", "Si", "Si", "Si", "Zr", "Zr", "Zr", "Zr", "Zr", "Zr", "Si", "Si", "Si", "Si", "Si", "Si", "Si", "Si", "Si", "Si", "Si", "Si"], "cartesian_positions_angstrom": [[3.855, 8.444, -18.902], [7.709, 8.444, -18.901], [3.855, 1.213, -18.904], [7.709, 1.212, -18.906], [3.854, 4.826, -18.878], [7.708, 4.825, -18.877], [5.784, 10.272, -18.169], [1.931, 10.272, -18.168], [5.783, 3.008, -18.031], [1.928, 3.008, -18.031], [5.782, 6.633, -18.031], [1.929, 6.632, -18.031], [3.86, 10.26, -16.658], [7.713, 10.261, -16.659], [3.855, 6.666, -16.563], [7.709, 6.666, -16.563], [3.856, 2.984, -16.524], [7.71, 2.983, -16.524], [5.784, 1.14, -15.906], [1.932, 1.14, -15.906], [5.785, 8.475, -15.851], [1.932, 8.475, -15.851], [5.782, 4.851, -15.793], [1.928, 4.851, -15.792], [3.789, 10.115, -14.088], [-0.052, 10.11, -14.091], [7.711, 2.709, -13.82], [3.858, 2.709, -13.82], [5.781, 6.944, -13.638], [1.928, 6.944, -13.637], [3.854, 5.557, -13.626], [7.707, 5.557, -13.626], [5.786, 1.143, -13.162], [1.931, 1.144, -13.161], [3.864, 9.505, -11.701], [0.011, 9.505, -11.702], [5.79, 8.152, -11.584], [7.71, 4.202, -11.558], [3.857, 4.202, -11.559], [1.937, 8.151, -11.583], [5.784, 2.793, -11.442], [1.93, 2.794, -11.44], [5.788, 6.816, -9.636], [1.934, 6.815, -9.635], [3.854, 10.885, -9.765], [0.0, 10.885, -9.765], [5.781, 1.357, -9.614], [1.927, 1.357, -9.614], [3.861, 5.484, -9.553], [7.714, 5.484, -9.553], [1.931, 8.199, -7.719], [5.785, 8.199, -7.719], [5.782, 2.703, -7.681], [1.928, 2.703, -7.68], [7.712, 9.561, -7.769], [3.858, 9.561, -7.769], [3.855, 4.066, -7.684], [7.709, 4.066, -7.684], [0.001, -0.014, -5.799], [5.783, 6.826, -5.792], [0.002, 5.46, -5.772], [5.781, 1.347, -5.767], [3.855, -0.015, -5.799], [1.929, 6.826, -5.792], [3.856, 5.46, -5.772], [1.928, 1.347, -5.767], [1.927, 2.725, -3.854], [0.0, 9.538, -3.854], [1.927, 8.175, -3.854], [0.0, 4.088, -3.854], [5.781, 2.725, -3.854], [3.854, 9.538, -3.854], [5.781, 8.175, -3.854], [3.854, 4.088, -3.854], [3.854, 5.45, -1.927], [1.927, 1.362, -1.927], [3.854, 0.0, -1.927], [1.927, 6.812, -1.927], [0.0, 5.45, -1.927], [5.781, 1.362, -1.927], [0.0, 0.0, -1.927], [5.781, 6.812, -1.927], [5.781, 8.175, 0.0], [3.854, 4.088, 0.0], [5.781, 2.725, 0.0], [3.854, 9.538, 0.0], [1.927, 8.175, 0.0], [0.0, 4.088, 0.0], [1.927, 2.725, 0.0], [0.0, 9.538, 0.0], [0.0, 0.0, 1.927], [5.781, 6.812, 1.927], [0.0, 5.45, 1.927], [5.781, 1.362, 1.927], [3.854, 0.0, 1.927], [1.927, 6.812, 1.927], [3.854, 5.45, 1.927], [1.927, 1.362, 1.927], [1.927, 2.725, 3.854], [0.0, 9.538, 3.854], [1.927, 8.175, 3.854], [0.0, 4.088, 3.854], [5.781, 2.725, 3.854], [3.854, 9.538, 3.854], [5.781, 8.175, 3.854], [3.854, 4.088, 3.854], [3.854, 5.482, 5.749], [1.921, 1.38, 5.799], [3.854, -0.002, 5.774], [1.926, 6.808, 5.796], [-0.0, 5.473, 5.77], [5.786, 1.38, 5.798], [-0.0, -0.017, 5.783], [5.781, 6.808, 5.796], [0.0, 9.394, 7.659], [3.854, 9.418, 7.642], [3.853, 4.178, 7.679], [7.707, 4.23, 7.75], [5.8, 2.845, 7.684], [1.906, 2.845, 7.684], [5.771, 8.076, 7.806], [1.936, 8.076, 7.806], [-0.001, 11.016, 9.29], [3.853, 11.048, 9.278], [5.799, 1.427, 9.48], [1.906, 1.427, 9.48], [3.852, 5.35, 9.712], [7.706, 5.416, 9.836], [5.755, 6.885, 10.02], [1.95, 6.885, 10.02], [3.852, 3.473, 11.404], [-0.002, 3.363, 11.488], [3.852, 10.418, 11.54], [-0.002, 10.46, 11.587], [5.688, 5.098, 12.187], [2.016, 5.098, 12.187], [5.726, 1.489, 12.203], [1.977, 1.489, 12.203], [1.918, 8.828, 12.182], [5.785, 8.828, 12.182], [7.705, 5.126, 14.238], [5.785, 6.931, 14.257], [1.918, 6.931, 14.257], [3.852, 5.179, 14.303], [7.705, 1.508, 14.308], [3.851, 8.741, 14.299], [-0.002, 8.732, 14.305], [1.926, 3.325, 14.316], [5.777, 3.325, 14.316], [3.851, 1.513, 14.34], [5.769, 10.583, 14.356], [1.933, 10.583, 14.356], [3.851, 6.944, 16.454], [3.851, 3.318, 16.472], [3.851, 10.576, 16.475], [-0.002, 6.947, 16.447], [-0.002, 3.32, 16.444], [-0.002, 10.576, 16.457], [1.924, 5.131, 17.243], [1.924, 1.5, 17.251], [1.923, 8.756, 17.251], [5.779, 5.131, 17.243], [5.779, 1.5, 17.251], [5.78, 8.756, 17.251], [3.851, 5.127, 18.752], [3.851, 1.501, 18.754], [3.851, 8.753, 18.757], [-0.002, 5.128, 18.748], [-0.002, 1.5, 18.746], [-0.002, 8.75, 18.75], [1.925, 3.31, 19.561], [1.923, 10.579, 19.556], [1.923, 6.941, 19.566], [5.778, 3.31, 19.561], [5.78, 10.579, 19.556], [5.78, 6.94, 19.566], [3.852, 3.298, 21.686], [3.852, 10.584, 21.675], [3.852, 6.938, 21.661], [-0.002, 3.3, 21.685], [-0.002, 10.582, 21.674], [-0.002, 6.943, 21.663], [1.926, 5.121, 21.698], [1.924, 1.496, 21.706], [1.924, 8.765, 21.701], [5.778, 5.121, 21.698], [5.779, 1.496, 21.706], [5.778, 8.765, 21.701]]}}, {"contact_face": "(110)", "contact_strains_percent": [0.7, -0.9], "area_angstrom2": 84.0, "formula": "Ga51P56Si36Zr26", "electron_barrier_eV": 1.17, "hole_barrier_eV": 1.07, "interface_energy_J_per_m2": 0.72, "rough_electron_barriers_at_the_semiconductors_upper_and_lower_faces_from_the_field_in_its_middle_eV": [0.86, 1.47], "k_mesh": [4, 4, 1], "largest_force_eV_per_angstrom": 0.08, "relaxation_settled": true, "thickest_mixed_layer_angstrom": 1.7, "contact_atoms": 62, "contact_atoms_over_3.6_angstrom_from_the_semiconductors": 33, "structure_from_the_learned_potential": {"lattice_angstrom": [[7.707, 0.0, 0.0], [0.0, 10.9, 0.0], [0.304, 3.403, 38.395]], "species": ["Si", "Si", "Si", "Si", "Si", "Si", "Si", "Si", "Si", "Si", "Si", "Si", "Zr", "Zr", "Zr", "Zr", "Zr", "Zr", "P", "P", "P", "P", "P", "Ga", "Ga", "Zr", "Ga", "Ga", "P", "Ga", "P", "P", "Ga", "P", "P", "Ga", "Ga", "P", "Ga", "P", "Ga", "Ga", "Ga", "Ga", "Ga", "P", "P", "P", "P", "Ga", "P", "Ga", "P", "Ga", "P", "Ga", "P", "Ga", "P", "Ga", "P", "Ga", "P", "Ga", "P", "Ga", "P", "Ga", "P", "Ga", "P", "Ga", "P", "Ga", "P", "Ga", "P", "Ga", "P", "Ga", "P", "Ga", "P", "Ga", "P", "Ga", "P", "Ga", "P", "Ga", "P", "Ga", "P", "Ga", "P", "Ga", "P", "Ga", "P", "Ga", "P", "Ga", "P", "Ga", "P", "P", "P", "Ga", "P", "P", "Ga", "Ga", "Ga", "P", "Ga", "Ga", "Ga", "P", "Ga", "P", "P", "Zr", "P", "P", "P", "P", "Ga", "Zr", "Zr", "Zr", "Zr", "Zr", "Zr", "Si", "Si", "Si", "Si", "Si", "Si", "Si", "Si", "Si", "Si", "Si", "Si", "Zr", "Zr", "Zr", "Zr", "Zr", "Zr", "Si", "Si", "Si", "Si", "Si", "Si", "Si", "Si", "Si", "Si", "Si", "Si", "Zr", "Zr", "Zr", "Zr", "Zr", "Zr"], "cartesian_positions_angstrom": [[1.548, 11.218, -17.735], [1.534, 3.943, -17.708], [1.516, 7.58, -17.68], [6.346, 2.126, -16.981], [6.349, 5.764, -16.907], [6.326, 9.389, -16.912], [4.817, 7.6, -16.581], [4.871, 3.934, -16.538], [4.845, 11.222, -16.5], [2.051, 2.068, -15.98], [1.912, 5.771, -15.942], [1.964, 9.367, -15.905], [7.662, 0.356, -15.484], [7.665, 3.848, -15.415], [7.6, 7.575, -15.364], [4.382, 5.822, -14.651], [4.379, 9.366, -14.525], [4.501, 2.193, -14.523], [2.481, 0.466, -14.203], [2.32, 7.584, -14.091], [2.505, 3.949, -14.103], [6.932, 1.945, -13.546], [5.935, 7.488, -13.308], [6.628, 5.125, -13.175], [7.082, 9.815, -13.345], [1.476, 2.273, -12.42], [4.018, 4.411, -12.128], [2.098, 8.203, -11.645], [4.005, 9.588, -11.657], [5.781, 2.677, -11.513], [7.656, 4.18, -11.353], [0.113, 9.437, -11.237], [5.81, 8.219, -11.095], [1.935, 1.505, -9.822], [1.975, 6.807, -9.696], [3.81, 5.34, -9.763], [3.804, 10.942, -9.73], [5.782, 1.326, -9.616], [0.083, 11.0, -9.513], [5.731, 6.699, -9.411], [0.028, 5.509, -9.477], [1.952, 2.71, -7.766], [1.957, 8.181, -7.747], [5.783, 2.729, -7.709], [5.752, 8.214, -7.629], [3.84, 9.588, -7.752], [3.856, 4.073, -7.754], [0.016, 9.541, -7.664], [0.028, 4.062, -7.642], [0.014, 0.01, -5.76], [5.78, 6.808, -5.746], [0.015, 5.46, -5.757], [5.782, 1.36, -5.781], [3.847, 0.003, -5.789], [1.938, 6.821, -5.802], [3.851, 5.439, -5.805], [1.933, 1.37, -5.804], [1.927, 2.725, -3.854], [0.0, 9.538, -3.854], [1.927, 8.175, -3.854], [0.0, 4.088, -3.854], [5.781, 2.725, -3.854], [3.854, 9.538, -3.854], [5.781, 8.175, -3.854], [3.854, 4.088, -3.854], [3.854, 5.45, -1.927], [1.927, 1.362, -1.927], [3.854, 0.0, -1.927], [1.927, 6.812, -1.927], [0.0, 5.45, -1.927], [5.781, 1.362, -1.927], [0.0, 0.0, -1.927], [5.781, 6.812, -1.927], [5.781, 8.175, 0.0], [3.854, 4.088, 0.0], [5.781, 2.725, 0.0], [3.854, 9.538, 0.0], [1.927, 8.175, 0.0], [0.0, 4.088, 0.0], [1.927, 2.725, 0.0], [0.0, 9.538, 0.0], [0.0, 0.0, 1.927], [5.781, 6.812, 1.927], [0.0, 5.45, 1.927], [5.781, 1.362, 1.927], [3.854, 0.0, 1.927], [1.927, 6.812, 1.927], [3.854, 5.45, 1.927], [1.927, 1.362, 1.927], [1.927, 2.725, 3.854], [0.0, 9.538, 3.854], [1.927, 8.175, 3.854], [0.0, 4.088, 3.854], [5.781, 2.725, 3.854], [3.854, 9.538, 3.854], [5.781, 8.175, 3.854], [3.854, 4.088, 3.854], [3.845, 5.439, 5.757], [1.897, 1.343, 5.79], [3.871, 0.075, 5.688], [1.927, 6.839, 5.805], [0.002, 5.449, 5.794], [5.818, 1.369, 5.793], [-0.015, -0.027, 5.788], [5.767, 6.8, 5.803], [3.848, 3.925, 7.58], [3.908, 9.691, 7.606], [1.962, 8.386, 7.621], [7.626, 9.555, 7.766], [0.025, 4.023, 7.787], [5.721, 8.177, 7.723], [5.797, 2.664, 7.769], [1.907, 2.59, 7.792], [2.074, 6.798, 9.308], [3.93, 5.293, 9.409], [3.837, 11.085, 9.493], [0.021, 5.672, 9.517], [5.724, 6.845, 9.657], [7.6, 10.728, 9.829], [1.779, 1.233, 9.849], [5.793, 1.622, 10.01], [0.384, 3.235, 10.878], [3.608, 9.382, 11.082], [2.85, 3.94, 11.147], [2.686, 7.375, 11.293], [7.384, 9.37, 11.854], [7.166, 5.515, 11.977], [5.224, 7.561, 12.242], [5.114, 3.618, 12.268], [5.281, 10.906, 12.313], [2.196, 1.901, 12.985], [2.18, 5.552, 13.123], [2.093, 9.136, 13.154], [0.041, 3.57, 13.558], [0.082, 10.993, 13.571], [0.047, 7.295, 13.662], [4.927, 5.534, 14.155], [4.924, 1.878, 14.204], [4.935, 9.194, 14.338], [3.392, 10.995, 14.607], [3.403, 3.693, 14.621], [3.447, 7.362, 14.65], [0.496, 5.491, 15.342], [0.552, 1.917, 15.36], [0.48, 9.203, 15.391], [6.106, 3.699, 15.856], [6.11, 7.33, 15.891], [6.128, 11.009, 15.89], [3.049, 5.523, 16.612], [3.038, 9.178, 16.631], [3.054, 1.89, 16.628], [0.946, 3.697, 17.142], [0.947, 7.331, 17.148], [0.945, 10.982, 17.162], [5.78, 5.519, 17.853], [5.772, 9.172, 17.862], [5.774, 1.902, 17.866], [4.262, 3.713, 18.221], [4.264, 7.349, 18.218], [4.261, 10.983, 18.242], [1.399, 5.531, 18.92], [1.389, 9.156, 18.933], [1.394, 1.897, 18.927], [7.001, 3.704, 19.458], [6.996, 7.353, 19.455], [6.994, 10.983, 19.467], [3.963, 5.533, 20.192], [3.933, 9.156, 20.226], [3.933, 1.913, 20.218]]}, "structure_relaxed_in_r2scan": {"lattice_angstrom": [[7.707, 0.0, 0.0], [0.0, 10.9, 0.0], [0.309, 3.417, 38.425]], "species": ["Si", "Si", "Si", "Si", "Si", "Si", "Si", "Si", "Si", "Si", "Si", "Si", "Zr", "Zr", "Zr", "Zr", "Zr", "Zr", "P", "P", "P", "P", "P", "Ga", "Ga", "Zr", "Ga", "Ga", "P", "Ga", "P", "P", "Ga", "P", "P", "Ga", "Ga", "P", "Ga", "P", "Ga", "Ga", "Ga", "Ga", "Ga", "P", "P", "P", "P", "Ga", "P", "Ga", "P", "Ga", "P", "Ga", "P", "Ga", "P", "Ga", "P", "Ga", "P", "Ga", "P", "Ga", "P", "Ga", "P", "Ga", "P", "Ga", "P", "Ga", "P", "Ga", "P", "Ga", "P", "Ga", "P", "Ga", "P", "Ga", "P", "Ga", "P", "Ga", "P", "Ga", "P", "Ga", "P", "Ga", "P", "Ga", "P", "Ga", "P", "Ga", "P", "Ga", "P", "Ga", "P", "P", "P", "Ga", "P", "P", "Ga", "Ga", "Ga", "P", "Ga", "Ga", "Ga", "P", "Ga", "P", "P", "Zr", "P", "P", "P", "P", "Ga", "Zr", "Zr", "Zr", "Zr", "Zr", "Zr", "Si", "Si", "Si", "Si", "Si", "Si", "Si", "Si", "Si", "Si", "Si", "Si", "Zr", "Zr", "Zr", "Zr", "Zr", "Zr", "Si", "Si", "Si", "Si", "Si", "Si", "Si", "Si", "Si", "Si", "Si", "Si", "Zr", "Zr", "Zr", "Zr", "Zr", "Zr"], "cartesian_positions_angstrom": [[1.546, 11.204, -17.723], [1.538, 3.935, -17.69], [1.526, 7.573, -17.657], [6.334, 2.113, -16.992], [6.325, 5.758, -16.913], [6.322, 9.371, -16.915], [4.809, 7.587, -16.604], [4.871, 3.937, -16.563], [4.86, 11.207, -16.527], [2.02, 2.074, -15.964], [1.908, 5.739, -15.912], [1.955, 9.352, -15.874], [7.661, 0.339, -15.475], [7.627, 3.827, -15.419], [7.569, 7.541, -15.364], [4.358, 5.822, -14.659], [4.392, 9.36, -14.544], [4.496, 2.229, -14.559], [2.514, 0.422, -14.197], [2.305, 7.589, -14.08], [2.502, 3.965, -14.069], [6.898, 1.928, -13.557], [5.945, 7.483, -13.275], [6.68, 5.19, -13.215], [7.106, 9.797, -13.348], [1.442, 2.224, -12.491], [4.072, 4.437, -12.132], [2.111, 8.203, -11.632], [4.01, 9.616, -11.658], [5.768, 2.667, -11.526], [7.656, 4.165, -11.386], [0.111, 9.434, -11.226], [5.797, 8.237, -11.081], [1.937, 1.527, -9.838], [1.978, 6.801, -9.685], [3.819, 5.336, -9.76], [3.792, 10.952, -9.727], [5.771, 1.333, -9.613], [0.08, 11.02, -9.53], [5.737, 6.698, -9.416], [0.03, 5.499, -9.511], [1.943, 2.72, -7.771], [1.95, 8.18, -7.748], [5.781, 2.736, -7.71], [5.759, 8.219, -7.641], [3.836, 9.586, -7.754], [3.852, 4.074, -7.745], [0.02, 9.552, -7.674], [0.022, 4.072, -7.657], [0.013, 0.011, -5.765], [5.778, 6.814, -5.75], [0.011, 5.46, -5.768], [5.782, 1.361, -5.78], [3.846, 0.006, -5.795], [1.936, 6.822, -5.797], [3.851, 5.442, -5.809], [1.932, 1.373, -5.804], [1.927, 2.725, -3.854], [0.0, 9.538, -3.854], [1.927, 8.175, -3.854], [0.0, 4.088, -3.854], [5.781, 2.725, -3.854], [3.854, 9.538, -3.854], [5.781, 8.175, -3.854], [3.854, 4.088, -3.854], [3.854, 5.45, -1.927], [1.927, 1.362, -1.927], [3.854, 0.0, -1.927], [1.927, 6.812, -1.927], [0.0, 5.45, -1.927], [5.781, 1.362, -1.927], [0.0, 0.0, -1.927], [5.781, 6.812, -1.927], [5.781, 8.175, 0.0], [3.854, 4.088, 0.0], [5.781, 2.725, 0.0], [3.854, 9.538, 0.0], [1.927, 8.175, 0.0], [0.0, 4.088, 0.0], [1.927, 2.725, 0.0], [0.0, 9.538, 0.0], [0.0, 0.0, 1.927], [5.781, 6.812, 1.927], [0.0, 5.45, 1.927], [5.781, 1.362, 1.927], [3.854, 0.0, 1.927], [1.927, 6.812, 1.927], [3.854, 5.45, 1.927], [1.927, 1.362, 1.927], [1.927, 2.725, 3.854], [0.0, 9.538, 3.854], [1.927, 8.175, 3.854], [0.0, 4.088, 3.854], [5.781, 2.725, 3.854], [3.854, 9.538, 3.854], [5.781, 8.175, 3.854], [3.854, 4.088, 3.854], [3.839, 5.437, 5.767], [1.889, 1.351, 5.781], [3.856, 0.072, 5.694], [1.92, 6.839, 5.799], [-0.006, 5.451, 5.784], [5.805, 1.37, 5.794], [-0.02, -0.024, 5.791], [5.759, 6.804, 5.796], [3.839, 3.93, 7.594], [3.888, 9.681, 7.606], [1.944, 8.367, 7.628], [7.616, 9.558, 7.76], [0.008, 4.06, 7.742], [5.71, 8.176, 7.72], [5.795, 2.67, 7.779], [1.884, 2.606, 7.787], [2.062, 6.791, 9.33], [3.92, 5.291, 9.443], [3.82, 11.08, 9.488], [-0.023, 5.648, 9.516], [5.696, 6.855, 9.643], [7.598, 10.746, 9.836], [1.776, 1.255, 9.813], [5.786, 1.638, 10.031], [0.439, 3.254, 10.937], [3.635, 9.407, 11.111], [2.892, 3.901, 11.176], [2.702, 7.42, 11.306], [7.41, 9.369, 11.846], [7.199, 5.54, 12.0], [5.241, 7.547, 12.278], [5.15, 3.634, 12.304], [5.32, 10.92, 12.336], [2.18, 1.903, 13.079], [2.21, 5.534, 13.138], [2.119, 9.131, 13.199], [0.052, 3.581, 13.594], [0.103, 10.991, 13.59], [0.075, 7.3, 13.694], [4.927, 5.558, 14.186], [4.918, 1.888, 14.223], [4.919, 9.178, 14.362], [3.429, 10.991, 14.621], [3.434, 3.701, 14.646], [3.428, 7.355, 14.691], [0.516, 5.498, 15.34], [0.543, 1.912, 15.376], [0.475, 9.196, 15.391], [6.117, 3.713, 15.87], [6.118, 7.331, 15.903], [6.126, 11.002, 15.9], [3.048, 5.521, 16.653], [3.031, 9.174, 16.657], [3.048, 1.898, 16.636], [0.948, 3.7, 17.172], [0.947, 7.343, 17.172], [0.942, 10.983, 17.185], [5.778, 5.521, 17.876], [5.766, 9.173, 17.888], [5.768, 1.903, 17.888], [4.282, 3.716, 18.249], [4.294, 7.348, 18.244], [4.277, 10.986, 18.245], [1.411, 5.534, 18.948], [1.398, 9.161, 18.949], [1.411, 1.894, 18.946], [7.012, 3.702, 19.478], [7.014, 7.349, 19.483], [7.007, 10.988, 19.49], [3.963, 5.538, 20.225], [3.916, 9.166, 20.237], [3.934, 1.912, 20.242]]}}, {"contact_face": "(010)", "contact_strains_percent": [4.8, -1.2], "area_angstrom2": 84.0, "formula": "Ga53P56Si48Zr32", "electron_barrier_eV": 1.22, "hole_barrier_eV": 1.01, "interface_energy_J_per_m2": 0.61, "rough_electron_barriers_at_the_semiconductors_upper_and_lower_faces_from_the_field_in_its_middle_eV": [1.48, 0.97], "k_mesh": [6, 2, 1], "largest_force_eV_per_angstrom": 0.107, "relaxation_settled": true, "thickest_mixed_layer_angstrom": 0.6, "contact_atoms": 80, "contact_atoms_over_3.6_angstrom_from_the_semiconductors": 50, "structure_from_the_learned_potential": {"lattice_angstrom": [[0.0, 5.45, 0.0], [-15.415, 0.0, 0.0], [2.202, 1.005, 42.941]], "species": ["Zr", "Zr", "Zr", "Zr", "Zr", "Zr", "Si", "Si", "Si", "Si", "Si", "Si", "Si", "Si", "Si", "Si", "Si", "Si", "Zr", "Zr", "Zr", "Zr", "Zr", "Zr", "Ga", "P", "P", "Zr", "Zr", "P", "Ga", "Ga", "Ga", "P", "Ga", "P", "P", "P", "Ga", "Ga", "P", "Ga", "P", "P", "P", "Ga", "Ga", "Ga", "P", "Ga", "Ga", "Ga", "Ga", "Ga", "P", "P", "P", "P", "Ga", "P", "Ga", "P", "Ga", "P", "Ga", "P", "Ga", "P", "Ga", "P", "Ga", "P", "Ga", "P", "Ga", "P", "Ga", "P", "Ga", "P", "Ga", "P", "Ga", "P", "Ga", "P", "Ga", "P", "Ga", "P", "Ga", "P", "Ga", "P", "Ga", "P", "Ga", "P", "Ga", "P", "Ga", "P", "Ga", "P", "Ga", "P", "Ga", "P", "Ga", "P", "Ga", "P", "Ga", "P", "P", "P", "P", "P", "Ga", "Ga", "Ga", "Ga", "Ga", "Ga", "Ga", "P", "Ga", "P", "P", "P", "Ga", "P", "P", "P", "P", "Zr", "Zr", "Zr", "Zr", "Zr", "Zr", "Si", "Si", "Si", "Si", "Si", "Si", "Si", "Si", "Si", "Si", "Si", "Si", "Zr", "Zr", "Zr", "Zr", "Zr", "Zr", "Si", "Si", "Si", "Si", "Si", "Si", "Si", "Si", "Si", "Si", "Si", "Si", "Zr", "Zr", "Zr", "Zr", "Zr", "Zr", "Si", "Si", "Si", "Si", "Si", "Si", "Si", "Si", "Si", "Si", "Si", "Si"], "cartesian_positions_angstrom": [[-13.888, 4.844, -18.999], [-11.289, 2.112, -18.996], [-1.039, 2.154, -18.964], [-8.727, 4.842, -18.946], [-3.613, 4.886, -18.928], [-6.175, 2.147, -18.918], [-11.302, 4.871, -18.258], [-13.882, 2.085, -18.234], [-1.046, 4.859, -18.144], [-3.59, 2.19, -18.102], [-6.191, 4.88, -18.094], [-8.726, 2.11, -18.077], [-12.593, 3.474, -16.865], [-15.156, 0.769, -16.692], [-4.891, 0.782, -16.633], [-10.043, 0.698, -16.646], [-7.502, 3.576, -16.556], [-2.293, 3.582, -16.517], [-2.3, 0.886, -15.928], [-10.095, 3.412, -15.944], [-4.906, 3.468, -15.9], [-15.071, 3.482, -15.894], [-12.624, 0.793, -15.874], [-7.47, 0.85, -15.755], [-12.495, 3.759, -14.42], [-13.89, 1.93, -13.829], [-9.529, 1.762, -13.806], [-7.645, 3.493, -13.829], [-2.232, 3.913, -13.794], [-5.643, 1.919, -13.763], [-4.83, 5.19, -13.792], [-15.225, 5.384, -13.787], [-10.315, 4.994, -13.648], [-2.019, 1.157, -13.383], [-13.507, 2.782, -11.638], [-11.489, 4.137, -11.629], [-0.045, 4.13, -11.612], [-3.859, 4.102, -11.597], [-9.583, 2.738, -11.539], [-5.786, 2.765, -11.496], [-7.689, 4.217, -11.427], [-1.907, 2.58, -11.383], [-13.474, 1.361, -9.73], [-5.758, 1.352, -9.635], [-9.632, 1.366, -9.643], [-11.544, 5.442, -9.669], [-3.846, 5.418, -9.643], [-15.402, 5.431, -9.652], [-1.92, 1.309, -9.503], [-7.702, 5.509, -9.504], [-13.474, 2.701, -7.752], [-5.767, 2.724, -7.698], [-9.646, 2.738, -7.711], [-1.914, 2.757, -7.638], [-11.569, 4.093, -7.731], [-15.388, 4.083, -7.716], [-3.852, 4.088, -7.699], [-7.702, 4.074, -7.662], [-11.564, -0.005, -5.784], [-13.48, 1.368, -5.801], [-7.711, 0.008, -5.757], [-9.641, 1.363, -5.791], [-3.855, 0.008, -5.769], [-5.78, 1.361, -5.781], [0.022, -0.001, -5.779], [-1.916, 1.351, -5.764], [-9.634, 2.725, -3.854], [-11.561, 4.088, -3.854], [-5.781, 2.725, -3.854], [-7.708, 4.088, -3.854], [-1.927, 2.725, -3.854], [-3.854, 4.088, -3.854], [-13.488, 2.725, -3.854], [0.0, 4.088, -3.854], [-7.708, 0.0, -1.927], [-9.634, 1.362, -1.927], [-3.854, 0.0, -1.927], [-5.781, 1.362, -1.927], [0.0, 0.0, -1.927], [-1.927, 1.362, -1.927], [-11.561, 0.0, -1.927], [-13.488, 1.362, -1.927], [-5.781, 2.725, 0.0], [-7.708, 4.088, 0.0], [-1.927, 2.725, 0.0], [-3.854, 4.088, 0.0], [-13.488, 2.725, 0.0], [0.0, 4.088, 0.0], [-9.634, 2.725, 0.0], [-11.561, 4.088, 0.0], [-3.854, 0.0, 1.927], [-5.781, 1.362, 1.927], [0.0, 0.0, 1.927], [-1.927, 1.362, 1.927], [-11.561, 0.0, 1.927], [-13.488, 1.362, 1.927], [-7.708, 0.0, 1.927], [-9.634, 1.362, 1.927], [-1.927, 2.725, 3.854], [-3.854, 4.088, 3.854], [-13.488, 2.725, 3.854], [0.0, 4.088, 3.854], [-9.634, 2.725, 3.854], [-11.561, 4.088, 3.854], [-5.781, 2.725, 3.854], [-7.708, 4.088, 3.854], [-0.037, -0.03, 5.801], [-1.934, 1.377, 5.855], [-11.571, 0.02, 5.749], [-13.518, 1.347, 5.793], [-7.687, 0.046, 5.731], [-9.634, 1.351, 5.747], [-3.838, -0.001, 5.785], [-5.755, 1.381, 5.786], [-11.531, 4.043, 7.604], [-7.712, 4.113, 7.597], [-0.041, 4.003, 7.717], [-3.852, 4.108, 7.731], [-9.596, 2.745, 7.631], [-5.794, 2.792, 7.694], [-13.461, 2.725, 7.721], [-1.994, 2.657, 7.899], [-11.285, 5.328, 9.508], [-0.074, 5.427, 9.544], [-7.729, 5.299, 9.602], [-13.366, 1.158, 9.528], [-4.063, 5.477, 9.632], [-9.593, 1.511, 9.592], [-5.899, 1.503, 9.614], [-2.006, 1.379, 9.996], [-7.822, 1.821, 11.405], [-10.482, 4.477, 11.582], [-5.091, 4.454, 11.596], [-0.117, 4.413, 11.638], [-13.058, 1.783, 11.614], [-5.207, 1.772, 12.326], [-0.155, 1.728, 12.374], [-10.481, 1.784, 12.336], [-7.808, 4.522, 12.379], [-2.643, 4.518, 12.444], [-12.987, 4.512, 12.448], [-6.522, 3.103, 14.442], [-9.12, 3.116, 14.449], [-6.523, 0.462, 14.444], [-9.116, 0.446, 14.456], [-3.94, 0.461, 14.466], [-3.938, 3.107, 14.469], [-1.408, 3.098, 14.494], [-1.411, 0.444, 14.499], [-14.267, 3.099, 14.53], [-11.698, 3.14, 14.522], [-11.692, 0.421, 14.525], [-14.264, 0.445, 14.539], [-10.389, 4.501, 16.616], [-7.821, 1.777, 16.603], [-0.121, 4.499, 16.642], [-12.969, 1.776, 16.658], [-5.253, 4.503, 16.592], [-2.685, 1.78, 16.648], [-10.39, 1.77, 17.402], [-7.817, 4.498, 17.383], [-0.124, 1.777, 17.432], [-12.965, 4.499, 17.416], [-5.256, 1.779, 17.394], [-2.694, 4.51, 17.407], [-9.102, 3.134, 18.92], [-6.535, 0.408, 18.917], [-14.256, 3.147, 18.955], [-11.676, 0.409, 18.937], [-3.978, 3.148, 18.933], [-1.412, 0.417, 18.954], [-9.101, 0.405, 19.706], [-6.537, 3.135, 19.715], [-14.253, 0.419, 19.726], [-11.676, 3.134, 19.711], [-3.976, 0.421, 19.732], [-1.412, 3.149, 19.737], [-7.808, 1.746, 21.834], [-5.249, 4.485, 21.852], [-12.968, 1.787, 21.837], [-10.385, 4.487, 21.822], [-2.691, 1.79, 21.868], [-0.125, 4.519, 21.854], [-10.385, 1.771, 21.831], [-7.81, 4.51, 21.843], [-0.122, 1.778, 21.868], [-12.967, 4.486, 21.839], [-5.246, 1.792, 21.87], [-2.689, 4.517, 21.878]]}, "structure_relaxed_in_r2scan": {"lattice_angstrom": [[0.0, 5.45, 0.0], [-15.415, 0.0, 0.0], [2.222, 0.994, 42.986]], "species": ["Zr", "Zr", "Zr", "Zr", "Zr", "Zr", "Si", "Si", "Si", "Si", "Si", "Si", "Si", "Si", "Si", "Si", "Si", "Si", "Zr", "Zr", "Zr", "Zr", "Zr", "Zr", "Ga", "P", "P", "Zr", "Zr", "P", "Ga", "Ga", "Ga", "P", "Ga", "P", "P", "P", "Ga", "Ga", "P", "Ga", "P", "P", "P", "Ga", "Ga", "Ga", "P", "Ga", "Ga", "Ga", "Ga", "Ga", "P", "P", "P", "P", "Ga", "P", "Ga", "P", "Ga", "P", "Ga", "P", "Ga", "P", "Ga", "P", "Ga", "P", "Ga", "P", "Ga", "P", "Ga", "P", "Ga", "P", "Ga", "P", "Ga", "P", "Ga", "P", "Ga", "P", "Ga", "P", "Ga", "P", "Ga", "P", "Ga", "P", "Ga", "P", "Ga", "P", "Ga", "P", "Ga", "P", "Ga", "P", "Ga", "P", "Ga", "P", "Ga", "P", "Ga", "P", "P", "P", "P", "P", "Ga", "Ga", "Ga", "Ga", "Ga", "Ga", "Ga", "P", "Ga", "P", "P", "P", "Ga", "P", "P", "P", "P", "Zr", "Zr", "Zr", "Zr", "Zr", "Zr", "Si", "Si", "Si", "Si", "Si", "Si", "Si", "Si", "Si", "Si", "Si", "Si", "Zr", "Zr", "Zr", "Zr", "Zr", "Zr", "Si", "Si", "Si", "Si", "Si", "Si", "Si", "Si", "Si", "Si", "Si", "Si", "Zr", "Zr", "Zr", "Zr", "Zr", "Zr", "Si", "Si", "Si", "Si", "Si", "Si", "Si", "Si", "Si", "Si", "Si", "Si"], "cartesian_positions_angstrom": [[-13.902, 4.852, -19.019], [-11.313, 2.135, -19.016], [-1.064, 2.172, -18.988], [-8.742, 4.835, -18.972], [-3.624, 4.88, -18.966], [-6.192, 2.152, -18.953], [-11.32, 4.874, -18.274], [-13.902, 2.102, -18.259], [-1.073, 4.874, -18.15], [-3.605, 2.197, -18.102], [-6.202, 4.858, -18.11], [-8.732, 2.134, -18.113], [-12.602, 3.49, -16.866], [-15.179, 0.8, -16.688], [-4.922, 0.778, -16.643], [-10.052, 0.722, -16.67], [-7.504, 3.566, -16.577], [-2.306, 3.588, -16.509], [-2.333, 0.884, -15.932], [-10.089, 3.448, -15.96], [-4.932, 3.482, -15.894], [-15.084, 3.514, -15.933], [-12.63, 0.827, -15.932], [-7.502, 0.83, -15.797], [-12.537, 3.802, -14.437], [-13.872, 1.911, -13.812], [-9.599, 1.822, -13.82], [-7.643, 3.486, -13.867], [-2.176, 3.908, -13.836], [-5.671, 1.888, -13.78], [-4.745, 5.202, -13.783], [-15.177, 5.344, -13.736], [-10.31, 5.016, -13.662], [-1.999, 1.14, -13.392], [-13.483, 2.773, -11.627], [-11.462, 4.134, -11.634], [-0.015, 4.107, -11.582], [-3.866, 4.093, -11.573], [-9.576, 2.726, -11.538], [-5.786, 2.737, -11.51], [-7.672, 4.207, -11.455], [-1.916, 2.584, -11.414], [-13.465, 1.358, -9.712], [-5.756, 1.341, -9.628], [-9.615, 1.356, -9.635], [-11.535, 5.443, -9.678], [-3.838, 5.414, -9.631], [-15.398, 5.431, -9.649], [-1.918, 1.315, -9.518], [-7.694, 5.485, -9.52], [-13.473, 2.704, -7.749], [-5.765, 2.717, -7.7], [-9.642, 2.732, -7.712], [-1.911, 2.747, -7.652], [-11.563, 4.094, -7.735], [-15.388, 4.084, -7.71], [-3.847, 4.082, -7.691], [-7.699, 4.068, -7.667], [-11.562, -0.009, -5.787], [-13.478, 1.367, -5.797], [-7.709, 0.002, -5.763], [-9.638, 1.361, -5.788], [-3.852, 0.002, -5.77], [-5.778, 1.358, -5.778], [0.021, -0.005, -5.779], [-1.915, 1.351, -5.764], [-9.634, 2.725, -3.854], [-11.561, 4.088, -3.854], [-5.781, 2.725, -3.854], [-7.708, 4.088, -3.854], [-1.927, 2.725, -3.854], [-3.854, 4.088, -3.854], [-13.488, 2.725, -3.854], [0.0, 4.088, -3.854], [-7.708, 0.0, -1.927], [-9.634, 1.362, -1.927], [-3.854, 0.0, -1.927], [-5.781, 1.362, -1.927], [0.0, 0.0, -1.927], [-1.927, 1.362, -1.927], [-11.561, 0.0, -1.927], [-13.488, 1.362, -1.927], [-5.781, 2.725, 0.0], [-7.708, 4.088, 0.0], [-1.927, 2.725, 0.0], [-3.854, 4.088, 0.0], [-13.488, 2.725, 0.0], [0.0, 4.088, 0.0], [-9.634, 2.725, 0.0], [-11.561, 4.088, 0.0], [-3.854, 0.0, 1.927], [-5.781, 1.362, 1.927], [0.0, 0.0, 1.927], [-1.927, 1.362, 1.927], [-11.561, 0.0, 1.927], [-13.488, 1.362, 1.927], [-7.708, 0.0, 1.927], [-9.634, 1.362, 1.927], [-1.927, 2.725, 3.854], [-3.854, 4.088, 3.854], [-13.488, 2.725, 3.854], [0.0, 4.088, 3.854], [-9.634, 2.725, 3.854], [-11.561, 4.088, 3.854], [-5.781, 2.725, 3.854], [-7.708, 4.088, 3.854], [-0.04, -0.022, 5.795], [-1.935, 1.386, 5.852], [-11.582, 0.026, 5.748], [-13.523, 1.355, 5.791], [-7.693, 0.048, 5.738], [-9.639, 1.355, 5.746], [-3.84, 0.014, 5.779], [-5.762, 1.387, 5.781], [-11.549, 4.048, 7.593], [-7.721, 4.121, 7.603], [-0.044, 4.015, 7.707], [-3.857, 4.119, 7.708], [-9.607, 2.754, 7.632], [-5.8, 2.802, 7.69], [-13.47, 2.717, 7.735], [-2.001, 2.671, 7.901], [-11.278, 5.312, 9.514], [-0.106, 5.425, 9.553], [-7.74, 5.287, 9.628], [-13.382, 1.16, 9.557], [-4.078, 5.446, 9.632], [-9.612, 1.511, 9.578], [-5.899, 1.494, 9.594], [-2.036, 1.388, 9.984], [-7.808, 1.84, 11.312], [-10.477, 4.484, 11.572], [-5.072, 4.456, 11.563], [-0.124, 4.417, 11.626], [-13.022, 1.777, 11.638], [-5.204, 1.79, 12.329], [-0.103, 1.72, 12.346], [-10.463, 1.798, 12.357], [-7.787, 4.523, 12.381], [-2.648, 4.495, 12.49], [-12.976, 4.49, 12.449], [-6.511, 3.097, 14.445], [-9.109, 3.134, 14.453], [-6.521, 0.467, 14.445], [-9.102, 0.434, 14.449], [-3.931, 0.448, 14.476], [-3.926, 3.105, 14.489], [-1.393, 3.083, 14.492], [-1.404, 0.441, 14.506], [-14.264, 3.097, 14.537], [-11.688, 3.134, 14.527], [-11.68, 0.41, 14.529], [-14.257, 0.426, 14.544], [-10.385, 4.499, 16.641], [-7.816, 1.778, 16.613], [-0.113, 4.494, 16.659], [-12.964, 1.768, 16.669], [-5.248, 4.504, 16.615], [-2.677, 1.773, 16.656], [-10.384, 1.77, 17.406], [-7.812, 4.5, 17.385], [-0.117, 1.775, 17.438], [-12.96, 4.494, 17.422], [-5.25, 1.778, 17.397], [-2.686, 4.502, 17.411], [-9.097, 3.14, 18.922], [-6.529, 0.406, 18.917], [-14.249, 3.14, 18.962], [-11.671, 0.41, 18.944], [-3.97, 3.141, 18.936], [-1.405, 0.408, 18.958], [-9.095, 0.409, 19.731], [-6.535, 3.136, 19.742], [-14.245, 0.414, 19.747], [-11.67, 3.135, 19.733], [-3.968, 0.411, 19.753], [-1.407, 3.139, 19.758], [-7.808, 1.744, 21.859], [-5.244, 4.483, 21.873], [-12.97, 1.788, 21.86], [-10.384, 4.488, 21.84], [-2.69, 1.779, 21.89], [-0.122, 4.522, 21.873], [-10.388, 1.773, 21.855], [-7.811, 4.51, 21.863], [-0.119, 1.772, 21.887], [-12.967, 4.489, 21.869], [-5.244, 1.786, 21.888], [-2.684, 4.51, 21.895]]}}], "notes_on_the_results": {"notes": ["in cells 1 and 3 the two interfaces together are rich in the semiconductor's anions, as the search could choose among a face's endings and add atoms; a real contact with fewer to draw on could have another barrier", "in 1 of its 4 cells the two crystals have mixed, so the interface isn't abrupt: the barrier there is that of the mixed layer found, and not of the contact's own crystal and face, and the interface energy includes the heat of that reaction, as far as this thin cell and short search let it go", "the search could add or remove atoms at the chemical potentials given, as if from a reservoir, and the interface energy includes what that gained; had the two crystals been their only source, with pure elements left over, the same cells would give 1.44 J/m², or less if those elements reacted in turn"]}, "run_times": ["structure search with the learned potential PET-MAD, 7 runs (169 to 189 atoms): 684 to 1,074 s each on 16 vCPUs (AMD EPYC).", "r²SCAN relaxation in our DFT code, 4 runs (169 to 189 atoms): 248 to 477 s each on 16 vCPUs (AMD EPYC, Intel Xeon).", "r²SCAN single point in our DFT code (188 atoms): 262 s on 60 vCPUs (AMD EPYC).", "r²SCAN single point in our DFT code (188 atoms): 129 s on 60 vCPUs (AMD EPYC).", "r²SCAN single point in our DFT code, 2 runs (169 to 189 atoms): 272 to 370 s each on 16 vCPUs (AMD EPYC)."]}